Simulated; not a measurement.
{"series": "Al0.67Sc0.33N with 1 Mg on cation sites and 1 X on cation sites, in a cell of 48 formula units, stress-free", "what_changes": "the element X", "about": "These values are gathered from the members' own records, and the series may have further members that aren't given here. A pair of members is compared in the methods that have both. The methods disagree on it if two put it in opposite orders, each by more than any stated margin, and it's otherwise too close to tell if one is within that margin. Signs are counted likewise. A percentage is null where the mean size is within the margin. Agreement between methods doesn't show that they're right.", "quantities": [{"quantity": "the rock salt phase's energy over the wurtzite phase's, in meV per formula unit", "methods_and_checks": ["DFT, from structures that the learned potential PET-MAD proposed. Each semilocal functional has its own relaxations, and any other method is a single point on those of r²SCAN+rVV10. Rock salt's cations are always quasi-random. The nearest checks against measurements follow, for r²SCAN+rVV10. The dopant's share past which rock salt is lower than wurtzite, against where it first appears in films: 33% off on 4 values (mark 25%). This missed our marks. It's 49% against 35 to 40% in AlScN, 37% against 58% in ZnMgO, and 19% against 30% in AlCrN."], "members": [{"member": "Ti", "r²SCAN+rVV10": 84.3, "r²SCAN": 129.9, "PBEsol": 12.8, "LDA": -11.3, "HSE06": 93.3}, {"member": "Hf", "r²SCAN+rVV10": 90.3, "r²SCAN": 136.0, "PBEsol": 18.2, "LDA": -4.8, "HSE06": 99.3}, {"member": "Si", "r²SCAN+rVV10": 107.5, "r²SCAN": 152.9, "PBEsol": 32.7, "LDA": 9.1, "HSE06": 115.6}], "agreement": {"margin": 2.0, "all methods": {"on_each_member's_sign": {"agree": 1, "disagree": 2}, "on_each_pair's_order": {"agree": 3, "disagree": 0}}, "r²SCAN against r²SCAN+rVV10": {"on_each_member's_sign": {"agree": 3, "disagree": 0}, "on_each_pair's_order": {"agree": 3, "disagree": 0}, "mean_difference": 45.6, "mean_absolute_difference_as_percent_of_the_mean_size": 48.5, "mean_absolute_difference_in_changes_between_members_as_percent_of_their_mean_size": 1.3}, "PBEsol against r²SCAN+rVV10": {"on_each_member's_sign": {"agree": 3, "disagree": 0}, "on_each_pair's_order": {"agree": 3, "disagree": 0}, "mean_difference": -72.8, "mean_absolute_difference_as_percent_of_the_mean_size": 77.4, "mean_absolute_difference_in_changes_between_members_as_percent_of_their_mean_size": 14.2}, "LDA against r²SCAN+rVV10": {"on_each_member's_sign": {"agree": 1, "disagree": 2}, "on_each_pair's_order": {"agree": 3, "disagree": 0}, "mean_difference": -96.4, "mean_absolute_difference_as_percent_of_the_mean_size": 102.5, "mean_absolute_difference_in_changes_between_members_as_percent_of_their_mean_size": 14.2}, "HSE06 against r²SCAN+rVV10": {"on_each_member's_sign": {"agree": 3, "disagree": 0}, "on_each_pair's_order": {"agree": 3, "disagree": 0}, "mean_difference": 8.7, "mean_absolute_difference_as_percent_of_the_mean_size": 9.3, "mean_absolute_difference_in_changes_between_members_as_percent_of_their_mean_size": 3.9}}}, {"quantity": "the wurtzite phase's gap, in eV", "methods_and_checks": ["DFT, from structures that the learned potential PET-MAD proposed. Each semilocal functional has its own relaxations, and any other method is a single point on those of r²SCAN+rVV10. The gap counts a defect's level. The nearest checks against measurements follow. The HSE06 gap, against AlScN, AlBN, AlYN and ZnMgO films: 12% off on 13 values (mark 10%); the changes are 39% off; 7 of 8 go the right way. This missed our marks."], "members": [{"member": "Ti", "r²SCAN+rVV10": 3.28, "r²SCAN": 3.29, "PBEsol": 2.9, "LDA": 2.87, "HSE06": 4.25}, {"member": "Hf", "r²SCAN+rVV10": 3.74, "r²SCAN": 3.78, "PBEsol": 3.25, "LDA": 3.19, "HSE06": 4.61}, {"member": "Si", "r²SCAN+rVV10": 3.77, "r²SCAN": 3.81, "PBEsol": 3.29, "LDA": 3.25, "HSE06": 4.64}], "agreement": {"margin": 0.03, "all methods": {"on_each_member's_sign": {"agree": 3, "disagree": 0}, "on_each_pair's_order": {"agree": 2, "disagree": 0, "too_close_to_tell": 1}}, "r²SCAN against r²SCAN+rVV10": {"on_each_member's_sign": {"agree": 3, "disagree": 0}, "on_each_pair's_order": {"agree": 2, "disagree": 0, "too_close_to_tell": 1}, "mean_difference": 0.03, "mean_absolute_difference_as_percent_of_the_mean_size": 0.8, "mean_absolute_difference_in_changes_between_members_as_percent_of_their_mean_size": 6.1}, "PBEsol against r²SCAN+rVV10": {"on_each_member's_sign": {"agree": 3, "disagree": 0}, "on_each_pair's_order": {"agree": 2, "disagree": 0, "too_close_to_tell": 1}, "mean_difference": -0.45, "mean_absolute_difference_as_percent_of_the_mean_size": 12.5, "mean_absolute_difference_in_changes_between_members_as_percent_of_their_mean_size": 22.4}, "LDA against r²SCAN+rVV10": {"on_each_member's_sign": {"agree": 3, "disagree": 0}, "on_each_pair's_order": {"agree": 2, "disagree": 0, "too_close_to_tell": 1}, "mean_difference": -0.493, "mean_absolute_difference_as_percent_of_the_mean_size": 13.7, "mean_absolute_difference_in_changes_between_members_as_percent_of_their_mean_size": 28.6}, "HSE06 against r²SCAN+rVV10": {"on_each_member's_sign": {"agree": 3, "disagree": 0}, "on_each_pair's_order": {"agree": 2, "disagree": 0, "too_close_to_tell": 1}, "mean_difference": 0.903, "mean_absolute_difference_as_percent_of_the_mean_size": 25.1, "mean_absolute_difference_in_changes_between_members_as_percent_of_their_mean_size": 20.4}}}, {"quantity": "the barrier to uniform reversal by the layered hexagonal structure, in meV per formula unit", "methods_and_checks": ["DFT, from structures that the learned potential PET-MAD proposed. Each semilocal functional has its own relaxations, and any other method is a single point on those of r²SCAN+rVV10. A barrier is its top over the starting state, so it leaves out the larger climb from any lower structure on the way. Barriers have no measured values. The nearest checks against measurements follow, for r²SCAN+rVV10. The steepest slope of a uniform reversal's energy against its polarisation, in stress-free cells, against alloy films' coercive fields: 4.0 times as large on 9 values (mark 50%). This missed our marks. In clamped AlScN it's 6 times. Films switch by nuclei and moving walls. That slope's relative changes, against those of coercive fields: the changes are 39% off; 12 of 14 go the right way. This met our marks."], "members": [{"member": "Ti", "r²SCAN+rVV10": 67.9, "r²SCAN": 76.9, "PBEsol": 41.9, "LDA": 35.0, "HSE06": 66.7}, {"member": "Hf", "r²SCAN+rVV10": 68.7, "r²SCAN": 78.0, "PBEsol": 41.6, "LDA": 34.5, "HSE06": 67.4}, {"member": "Si", "r²SCAN+rVV10": 83.8, "r²SCAN": 93.0, "PBEsol": 55.5, "LDA": 48.7, "HSE06": 82.6}], "agreement": {"margin": 2.0, "all methods": {"on_each_member's_sign": {"agree": 3, "disagree": 0}, "on_each_pair's_order": {"agree": 2, "disagree": 0, "too_close_to_tell": 1}}, "r²SCAN against r²SCAN+rVV10": {"on_each_member's_sign": {"agree": 3, "disagree": 0}, "on_each_pair's_order": {"agree": 2, "disagree": 0, "too_close_to_tell": 1}, "mean_difference": 9.17, "mean_absolute_difference_as_percent_of_the_mean_size": 12.5, "mean_absolute_difference_in_changes_between_members_as_percent_of_their_mean_size": 1.9}, "PBEsol against r²SCAN+rVV10": {"on_each_member's_sign": {"agree": 3, "disagree": 0}, "on_each_pair's_order": {"agree": 2, "disagree": 0, "too_close_to_tell": 1}, "mean_difference": -27.1, "mean_absolute_difference_as_percent_of_the_mean_size": 36.9, "mean_absolute_difference_in_changes_between_members_as_percent_of_their_mean_size": 14.5}, "LDA against r²SCAN+rVV10": {"on_each_member's_sign": {"agree": 3, "disagree": 0}, "on_each_pair's_order": {"agree": 2, "disagree": 0, "too_close_to_tell": 1}, "mean_difference": -34.1, "mean_absolute_difference_as_percent_of_the_mean_size": 46.4, "mean_absolute_difference_in_changes_between_members_as_percent_of_their_mean_size": 13.8}, "HSE06 against r²SCAN+rVV10": {"on_each_member's_sign": {"agree": 3, "disagree": 0}, "on_each_pair's_order": {"agree": 2, "disagree": 0, "too_close_to_tell": 1}, "mean_difference": -1.23, "mean_absolute_difference_as_percent_of_the_mean_size": 1.7, "mean_absolute_difference_in_changes_between_members_as_percent_of_their_mean_size": 0.6}}}, {"quantity": "the barrier on the lowest free path found, in meV per formula unit", "methods_and_checks": ["DFT, from structures that the learned potential PET-MAD proposed. Each semilocal functional has its own relaxations, and any other method is a single point on those of r²SCAN+rVV10. A barrier is its top over the starting state, so it leaves out the larger climb from any lower structure on the way. On a free path the rows of atoms needn't reverse in step, so its barrier depends on the cell's size. The main method is r²SCAN+rVV10. The other methods have only the saddle that is highest in the main one. Barriers have no measured values. The nearest checks against measurements follow, for r²SCAN+rVV10. The steepest slope of a uniform reversal's energy against its polarisation, in stress-free cells, against alloy films' coercive fields: 4.0 times as large on 9 values (mark 50%). This missed our marks. In clamped AlScN it's 6 times. Films switch by nuclei and moving walls. That slope's relative changes, against those of coercive fields: the changes are 39% off; 12 of 14 go the right way. This met our marks."], "members": [{"member": "Ti", "r²SCAN+rVV10": 58.4, "r²SCAN": 68.7, "PBEsol": 33.3, "LDA": 26.6, "HSE06": 57.4}, {"member": "Hf", "note": "Its own record lists a doubt. In PBEsol and LDA no saddle was found near the free path's top, so it has no value there.", "r²SCAN+rVV10": 61.9, "r²SCAN": 72.4, "HSE06": 60.6}, {"member": "Si", "note": "Its own record lists a doubt. In LDA no saddle was found near the free path's top, so it has no value there.", "r²SCAN+rVV10": 60.6, "r²SCAN": 59.8, "PBEsol": 56.3, "HSE06": 58.9}], "agreement": {"margin": 2.0, "all methods": {"on_each_member's_sign": {"agree": 3, "disagree": 0}, "on_each_pair's_order": {"agree": 1, "disagree": 1, "too_close_to_tell": 1}}, "r²SCAN against r²SCAN+rVV10": {"on_each_member's_sign": {"agree": 3, "disagree": 0}, "on_each_pair's_order": {"agree": 1, "disagree": 1, "too_close_to_tell": 1}, "mean_difference": 6.67, "mean_absolute_difference_as_percent_of_the_mean_size": 11.9, "mean_absolute_difference_in_changes_between_members_as_percent_of_their_mean_size": 322.9}, "HSE06 against r²SCAN+rVV10": {"on_each_member's_sign": {"agree": 3, "disagree": 0}, "on_each_pair's_order": {"agree": 1, "disagree": 0, "too_close_to_tell": 2}, "mean_difference": -1.33, "mean_absolute_difference_as_percent_of_the_mean_size": 2.2, "mean_absolute_difference_in_changes_between_members_as_percent_of_their_mean_size": 20.0}, "PBEsol against r²SCAN+rVV10": {"on_each_member's_sign": {"agree": 2, "disagree": 0}, "on_each_pair's_order": {"agree": 1, "disagree": 0}, "mean_difference": -14.7, "mean_absolute_difference_as_percent_of_the_mean_size": 24.7, "mean_absolute_difference_in_changes_between_members_as_percent_of_their_mean_size": 945.5}}}, {"quantity": "the polarisation that reverses by the layered hexagonal structure, in μC/cm²", "methods_and_checks": ["DFT, from structures that the learned potential PET-MAD proposed. Each semilocal functional has its own relaxations, and any other method is a single point on those of r²SCAN+rVV10. The nearest checks against measurements follow, for r²SCAN+rVV10. The polarisation, against the remanent one of AlScN, AlBN, AlYN, AlGdN, GaScN and ZnMgO films: 7% off on 15 values (mark 10%); the changes are 37% off; 6 of 6 go the right way. This met our marks."], "members": [{"member": "Ti", "r²SCAN+rVV10": 108.2, "r²SCAN": 109.4, "PBEsol": 105.8, "LDA": 105.3}, {"member": "Hf", "r²SCAN+rVV10": 107.0, "r²SCAN": 108.1, "PBEsol": 104.5, "LDA": 104.0}, {"member": "Si", "r²SCAN+rVV10": 111.0, "r²SCAN": 111.8, "PBEsol": 109.1, "LDA": 109.3}], "agreement": {"margin": 0.3, "all methods": {"on_each_member's_sign": {"agree": 3, "disagree": 0}, "on_each_pair's_order": {"agree": 3, "disagree": 0}}, "r²SCAN against r²SCAN+rVV10": {"on_each_member's_sign": {"agree": 3, "disagree": 0}, "on_each_pair's_order": {"agree": 3, "disagree": 0}, "mean_difference": 1.03, "mean_absolute_difference_as_percent_of_the_mean_size": 1.0, "mean_absolute_difference_in_changes_between_members_as_percent_of_their_mean_size": 10.0}, "PBEsol against r²SCAN+rVV10": {"on_each_member's_sign": {"agree": 3, "disagree": 0}, "on_each_pair's_order": {"agree": 3, "disagree": 0}, "mean_difference": -2.27, "mean_absolute_difference_as_percent_of_the_mean_size": 2.1, "mean_absolute_difference_in_changes_between_members_as_percent_of_their_mean_size": 15.0}, "LDA against r²SCAN+rVV10": {"on_each_member's_sign": {"agree": 3, "disagree": 0}, "on_each_pair's_order": {"agree": 3, "disagree": 0}, "mean_difference": -2.53, "mean_absolute_difference_as_percent_of_the_mean_size": 2.3, "mean_absolute_difference_in_changes_between_members_as_percent_of_their_mean_size": 32.5}}}]}